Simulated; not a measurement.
{"formula": "K2Y4Sn2S11", "space_group": "P4/ncc", "property": "band gap", "method": {"name": "HSE06, without phonons or spin–orbit coupling, but for the values that name the coupling", "program": "dft", "known_error": "In our tests on 150 semiconductors to which it gave 1 to 4 eV, HSE06 missed the measured gap by 0.3 eV on average, and was up to about 1 eV too narrow in ionic ones."}, "notes": ["The change that spin–orbit coupling makes to the gap is from HSE06 made self-consistent with it."], "structure": {"origin_choice": 2, "cell": {"a": 8.599, "c": 28.007}, "sites": [["K", "4c", 0.25, 0.25, 0.1261], ["K", "4c", 0.25, 0.25, 0.3038], ["Y", "16g", 0.0514, 0.644, 0.0549], ["Sn", "8e", 0.75, 0.25, 0.1907], ["S", "4c", 0.25, 0.25, 0.4413], ["S", "8f", 0.1015, 0.8985, 0.25], ["S", "16g", 0.0573, 0.6461, 0.9547], ["S", "16g", 0.0727, 0.5878, 0.1487]], "relaxed_in": "r²SCAN+rVV10", "starting_structure": "a calculated one from the Materials Project"}, "values": {"band_gap_eV": 2.37, "gap_type": "direct", "valence_top_at": "Γ", "conduction_bottom_at": "Γ", "least_direct_gap_eV": 2.37, "band_gap_with_spin_orbit_eV": 2.36, "least_direct_gap_with_spin_orbit_eV": 2.36}, "ground_state": {"method": "r²SCAN+rVV10", "program": "dft", "energy_above_hull_meV_per_atom": 21, "band_gap_eV": 1.81, "band_gap_with_spin_orbit_eV": 1.8, "magnetic_order": "none"}, "run_times": {"this_property": ["HSE06 single point (76 atoms, 4 k-points): 50 s on 32 vCPUs (Intel Xeon).", "HSE06+SOC single point (76 atoms, 4 k-points): 12 min on 32 vCPUs (Intel Xeon).", "Together these used 7.0 vCPU-hours."]}}